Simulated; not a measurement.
{"formula": "LaAlO3", "space_group": "Imma", "property": "relaxed structure and formation energy", "method": {"name": "r²SCAN", "program": "dft", "known_error": "On oxides and halides in our tests, it missed measured formation enthalpies by 0.07 eV per atom and volumes by 1% on average. Its competing phases and elements may have used any of our builds. Put on one zero, their energies agreed within 0.13 meV per atom in nine of ten, but about one magnetic run in fifty ended in another state."}, "notes": ["A learned potential took the relaxation's first steps, and DFT finished it. No distortion of lower symmetry was looked for, except any that an order of spins or orbitals brings, so the crystal may be unstable against one.", "The hull is built from a list of measured and predicted phases of these elements, in the same method. Most of those were relaxed by a learned potential and then loosely by DFT, which in a few left the potential's cell as it was.", "A label such as O1 counts that element's sites, in the structure's order.", "The formation energy is relative to double hcp La, fcc Al and O₂ molecules.", "The relaxed crystal is itself among the listed phases, one from the Materials Project.", "The gap in r²SCAN is typically 20 to 30% too narrow, by our tests."], "structure": {"cell": {"a": 5.36, "b": 7.572, "c": 5.374}, "sites": [["La", "4e", 0, 0.25, 0.4993], ["Al", "4a", 0, 0, 0], ["O", "4e", 0, 0.25, 0.9641], ["O", "8g", 0.25, 0.0183, 0.25]], "relaxed_in": "r²SCAN", "before_relaxation": {"source": "a calculated one from the Materials Project", "space_group": "Imma", "cell": {"a": 5.355, "b": 7.561, "c": 5.373}, "sites": [["La", "4e", 0, 0.25, 0.499], ["Al", "4a", 0, 0, 0], ["O", "4e", 0, 0.25, 0.9598], ["O", "8g", 0.25, 0.0206, 0.25]]}}, "values": {"formation_energy_eV_per_atom": -3.617, "energy_above_hull_meV_per_atom": 0, "cohesive_energy_eV_per_atom": 6.83, "band_gap_eV": 4.23, "gap_is_direct": false, "least_direct_gap_eV": 4.3, "density_g_per_cm3": 6.51, "volume_Å3_per_atom": 10.91, "magnetic_order": "none", "dimensions_of_bonding": 3, "is_polar": false, "nearest_neighbours_Å": {"Al–O": 1.9, "La–O": 2.5}, "neighbours": {"La": "12 O at 2.50 to 2.88 Å [LaO₁₂ cuboctahedron]", "Al": "6 O at 1.90 Å [AlO₆ octahedron]", "O1": "2 Al at 1.90 Å (168° apart) and 4 La (1 at 2.50, 2 at 2.69 and 1 at 2.88 Å)", "O2": "2 Al at 1.90 Å (172° apart) and 4 La (2 at 2.58 and 2 at 2.78 Å)"}, "shortest_distances_of_other_pairs_Å": {"La–Al": 3.28, "La–La": 3.79, "Al–Al": 3.79}, "lowest_mixture_of_other_formulas": [{"formula": "La4Al2O9", "space_group": "P2_1/c", "share_of_atoms": 0.75, "formation_energy_eV_per_atom": -3.627, "structure_is_from": "the Materials Project"}, {"formula": "Al2O3", "space_group": "R-3c", "share_of_atoms": 0.25, "formation_energy_eV_per_atom": -3.308, "structure_is_from": "the Materials Project"}], "energy_above_that_mixture_meV_per_atom": -69}, "measured": ["Measured at an unlisted temperature, in space group R-3c: a = 5.360 Å and c = 13.086 Å (Journal of Physics: Condensed Matter 12, 349, 2000; COD 1521190). The relaxed volume is 0.5% larger. The relaxed crystal is less symmetric than the measured one: its cell's shape differs by strains of up to 0.2%, and its atoms are displaced by up to 0.11 Å.", "The measured band gap is 5.6 eV, an indirect gap, at room temperature, from Tauc plots, on a single crystal, for the crystal whose published structure has space group R-3c (Nepomniashchaia et al., Optical Materials Express, 2022).", "The measured bulk modulus is 190 GPa, for the crystal whose published structure has space group R-3c (quoted by Tsujimoto et al., Scientific Reports, 2016).", "The measured pressure of the first change of structure is 14.8 GPa, to the cubic perovskite, by x-ray diffraction, on a single crystal, for the crystal whose published structure has space group R-3c (Guennou et al., arXiv:1105.1276, 2011).", "The measured thermal conductivity of the lattice is 11.5 W/(m K), near room temperature, by the heated-bar method, on a single crystal, for the crystal whose published structure has space group R-3c (Stanimirovic et al., Journal of Materials Research, 2001).", "The measured static permittivity is 24, at room temperature, from the impedance's dependence on length, on a single crystal, for the crystal whose published structure has space group R-3c (Cohn et al., arXiv:cond-mat/0411085, 2004).", "The measured refractive index is 2, for light of 1,240 nm, by spectroscopic ellipsometry, on a single crystal, for the crystal whose published structure has space group R-3c (Nepomniashchaia et al., Optical Materials Express, 2022).", "The measured quadrupole coupling of its La atoms is 7.1 ± 0.4 MHz, for ¹³⁹La, by nuclear magnetic resonance, on a powder, for the crystal whose published structure has space group R-3c (Spencer Noakes, thesis, 2013).", "The measured isotropic chemical shift of its O atoms is 170.2 ppm, relative to liquid water, for the crystal whose published structure has space group R-3c (quoted by Fernandes et al., RSC Advances, 2018).", "A measured gap includes the effects of vibrations and of spin–orbit coupling, which usually narrow it, and an optical one is lower again by the exciton's binding. Where the gap is indirect, a value that isn't said to be direct or indirect may be the lowest direct gap.", "Measured on LaAlO3 (amorphous): band gap 5.6 eV.", "Measured on LaAlO3 (R-3c): band gap 5.6 eV (single crystal, optical measurement).", "Measured on LaAlO3 (perovskite, R-3c): band gap 5.6 eV.", "Measured on LaAlO3 (pseudocubic perovskite, R-3c): density 6.51 g/cm³ (single crystal, 298 K).", "Measured on LaAlO3 (rhombohedral perovskite, R-3c): density 6.51 g/cm³.", "Measured on LaAlO3 (perovskite, R-3c): formation enthalpy -1801.6 kJ/mol (298 K).", "Measured on La2Al2O6 (R-3c): formation enthalpy -3588 kJ/mol (298 K).", "Measured on LaAlO3 (Pm-3m): volume 11.11 Å³/atom (diffraction).", "Measured on LaAlO3 (Pm-3m): volume 11.08 Å³/atom (diffraction)."], "notes_on_the_results": {"notes": ["Through its 12 O, La shares faces with 6 La and 8 Al, and corners with 12 La. Through its 6 O, Al shares faces with 8 La, and corners with 6 Al (Al–O–Al 168 to 172°).", "Another structure of this formula, a measured one (COD 1521190) in space group R-3c, is level with the crystal, and has nearly the same volume.", "No moments survive from a start with parallel spins.", "The band gap is indirect, from the zone-boundary point k = (0.5, 0, 0.5) to Γ. The least direct gap lies at Γ. Here k is in the reciprocal axes of the conventional cell."]}, "run_times": {"relaxation_and_ground_state": ["The learned potential PET-MAD, first guess at the structure, which DFT may not use (10 atoms): 11 s on 4 vCPUs (Intel Xeon).", "r²SCAN single point, 2 runs (10 atoms): 6 s (72 k-points, spin-polarised) and 8 s (7×7×7 k-mesh) on 4 vCPUs (AMD EPYC).", "r²SCAN relaxation (10 atoms, 72 k-points, 7 steps): 11 s on 4 vCPUs (AMD EPYC).", "r²SCAN single point with band energies, 2 runs (10 atoms, 72 k-points): 5 s (bands at 9 k-points) and 8 s (bands at 96 k-points) on 4 vCPUs (AMD EPYC).", "Together these used 3.3 vCPU-minutes."]}}